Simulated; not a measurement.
{"material": "amorphous Si₅₂Al₄₈ oxynitride with 16% N", "family": "silicate, aluminate and oxynitride glasses", "design": {"Al": 48, "Mg": 0, "Sr": 0, "La": 0, "Y": 0, "Sc": 0, "Ta": 0, "Ti": 0, "nitrogen": 16}, "nominal_atomic_percent": {"Si": 19.77, "Al": 18.25, "O": 52.06, "N": 9.91}, "method": "A learned potential (a NEP fitted to r²SCAN) cooled 16 melts of about 400 atoms from 3768 K at 7 K/ps in LAMMPS. Anions were kept from pairing in the melts, and any percentage of N in the name is of the anions. The densities and neighbours are the potential's, at 300 K, over the 16 that stayed amorphous. The mean coordination counts the anions around a cation, which lie within 2.4 Å of Al and 2.1 Å of Si, or 0.1 Å more for nitrogen. The neighbours are counted in the same way. The rest are means over small cells, which the potential quenched faster. r²SCAN in the DFT code relaxed the atoms without spin, in a cell whose volume the potential had set, and HSE06 was run on the result. A gap lies between a cell's highest filled and lowest empty levels at Γ, so tail and defect states count. The formation energy is from the elements' crystals and O₂ and N₂ molecules, with no correction. The quench is many orders of magnitude faster than any real melt's, and the glass has no hydrogen or pores, so a deposited film may be denser or lighter. This composition may crystallise, unmix or lose nitrogen when it is really melted.", "check_against_measurements": {"summary": "This method's density was compared with 56 measurements on bulk silicate, aluminate and oxynitride glasses, of which 23 were new after the potential's last refit. It was 4% low on average and 11% low at worst, in the only glass with Ta, and a change between two glasses was off by 3.7% (root mean square). Only one glass had Ti, and every one with nitrogen also had Mg, Sr, Sc, Y or La. The number density is the same quantity over the known mean mass, so it has the same errors. No deposited film was compared, and nor was any gap, formation energy or coordination number.", "properties": {"density": {"bar": "met", "least_change_taken_as_resolved": "8%"}, "number density": {"bar": "met", "least_change_taken_as_resolved": "8%"}}}, "density_g_per_cm3": {"mean": 2.643, "standard_error": 0.014}, "atoms_per_nm3": {"mean": 78.82, "standard_error": 0.408}, "mean_coordination": {"mean": 4.134, "standard_error": 0.005}, "formation_energy_ev_per_atom": {"mean": -2.654, "standard_error": 0.005}, "r2scan_gap_ev": {"mean": 3.838, "standard_error": 0.165}, "hse06_gap_ev": {"mean": 4.803, "standard_error": 0.174}, "each_glass_density_g_per_cm3": [2.615, 2.704, 2.7, 2.608, 2.697, 2.609, 2.66, 2.608, 2.652, 2.635, 2.526, 2.554, 2.666, 2.66, 2.673, 2.727], "neighbours": {"Al": {"O": {"number": 3.669, "distance_angstrom": 1.821}, "N": {"number": 0.599, "distance_angstrom": 1.882}}, "Si": {"O": {"number": 3.005, "distance_angstrom": 1.642}, "N": {"number": 1.006, "distance_angstrom": 1.722}}}, "small_cells": {"asked": 6, "relaxed": 6, "with_hse06": 6, "whose_relaxation_ended_early": 0, "with_crystalline_order": 0}, "run_times": ["a learned potential's quench at 7 K/ps in LAMMPS, 4 melts to a run, 4 runs (397 to 402 atoms): 4,884 to 5,503 s each on 4 vCPUs (AMD EPYC).", "a learned potential's quench of 6 small cells in LAMMPS (79 atoms): 287 s on 4 vCPUs (AMD EPYC).", "r²SCAN relaxation, 6 runs (79 to 84 atoms): 25 to 108 s each on 16 vCPUs (AMD EPYC).", "r²SCAN single point, 6 runs (79 to 84 atoms): 5 to 9 s each on 16 vCPUs (AMD EPYC).", "HSE06 single point, 6 runs (79 to 84 atoms): 12 to 23 s each on 16 vCPUs (AMD EPYC)."]}